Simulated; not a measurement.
{"fragment": "Hacac", "formula": "C5H8O2", "abbreviations": {"Hacac": "acetylacetone (enol), C5H8O2"}, "face": "IrAl(110)", "about": "Part of a network of reactions for the thermal atomic layer deposition of IrAl on itself. The slab was cut from the crystal at rev-vdW-DF2's lattice (a = 3.006 Å), and is 6.5 Å thick, with its lowest 50% of atoms held and Al and Ir outermost. In rev-vdW-DF2 it had the lowest surface energy, by only 1 to 3%, of 8 endings of 5 low-index faces that aren't polar, each in its smallest cell, at chemical potentials midway between those of the film's equilibria with its two neighbouring solids. In rev-vdW-DF2's tests of this slab with Cl, CO and an adatom, a finer k-mesh than the energies' moved an energy of adsorption by up to 0.04 eV (2.2%), a wider cell (where the site was the same) by 0.02 eV (1.0%), and more held layers by 0.08 eV (4.1%), where the percentages are of those energies' mean size.", "method": "Plane-wave PAW DFT. rev-vdW-DF2 made the structures and vibrations, from starts that learned potentials proposed, and r²SCAN+rVV10, optB88-vdW and RPBE are single points on those structures. optB88-vdW is close kin to rev-vdW-DF2, so their agreement shows little, and RPBE has no dispersion, so it binds large fragments too weakly. A star marks what is adsorbed. Each fragment is alone in its cell on a clean face, where a film that grows is crowded and rough. Energies are electronic, with no zero-point energy unless they say so. The slab is Al32Ir32, with its lowest 32 atoms held, in a cell of 1.02 nm² by 25 Å, with a dipole correction. Its k-mesh is 2×2 shifted for structures and 3×3 for energies, which are extrapolated from a Gaussian smearing of 0.2 eV. Each energy had a search for lower electronic states. rev-vdW-DF2's also tested for a magnet, and the other methods have spin only where it found one. Free molecules and solids were relaxed in rev-vdW-DF2 too, in cells and meshes of their own, and each method has one cutoff for them and the slab. Atoms count as bonded within 1.22 times the sum of their covalent radii plus 0.1 Å, and hollows of different stacking aren't told apart. Wavenumbers are with the slab held still, so by the reduced mass the stretch of a bond to one of its atoms is too low, by up to about half where that atom is much the lighter.", "search": "The learned potential PET-MAD relaxed 112 starts, which were made by docking it at random sites. It then tried 96 changes to the lowest. Another learned potential relaxed 144 more starts. DFT relaxed 5 of the proposed structures.", "known_errors": ["Against 9 binding energies of H, O and small molecules on Ru, Rh and Ir, derived from measurements, the mean absolute error was 0.33 eV (29% of the mean size) in rev-vdW-DF2, 0.49 (43%) in r²SCAN+rVV10, 0.33 (29%) in optB88-vdW and 0.29 (25%) in RPBE. In rev-vdW-DF2, all of them were too strong. RPBE's error is mostly that of NH₃ and two alkanes, which it binds too weakly or not at all. In rev-vdW-DF2, 7 differences between them of over 0.2 eV (0.61 on average) were 25% off, and 100% had the right sign. So rev-vdW-DF2 missed our pass mark (0.2 eV and 25%, with differences under 50% off and 85% right in sign). Trends between faces are barely tested. No measured case had a halogen, a precursor or a large ligand, or was on Mo or a compound.", "A random 75 early fragments were searched again, about three times as hard and from another seed. In rev-vdW-DF2 that found a state over 0.1 eV lower (3% of a mean formation energy) in 6 of them, by at most 0.8 eV. The larger ones among them had had about 50 to 65 starts on PET-MAD, where later ones have 112."], "adsorption_energy_eV": {"reaction": "Hacac(g) → Hacac*", "rev-vdW-DF2": -1.51, "r²SCAN+rVV10": -1.77, "optB88-vdW": -1.54, "RPBE": 0.11, "range": "1.88 eV, 153% of their mean size (0.26 eV without RPBE)", "signs": "differ, but only by RPBE's"}, "formation_energy_eV": {"reaction": "5 CH4(g) + 2 H2O(g) → Hacac* + 8 H2(g)", "rev-vdW-DF2": 3.78, "r²SCAN+rVV10": 4.25, "optB88-vdW": 3.69, "RPBE": 6.23, "range": "2.54 eV, 57% of their mean size (0.56 eV without RPBE)", "signs": "agree"}, "desorption": {"about": "Whole, by detailed balance with an ideal gas, assuming that every collision sticks with no barrier, on 15 sites a nm². It may react sooner. The adsorbate's atoms vibrate harmonically on a rigid slab, with imaginary modes and those under 50 cm⁻¹ raised to that, which understates the entropy of what is loosely bound.", "°C": [200, 300, 400], "rev-vdW-DF2_zero_point_change_on_adsorbing_eV": 0.03, "free_energy_of_adsorption_at_10_Pa_eV": {"rev-vdW-DF2": [0.04, 0.35, 0.66], "r²SCAN+rVV10": [-0.22, 0.1, 0.41], "optB88-vdW": [0.01, 0.33, 0.64]}, "log10_rate_constant_per_s": {"rev-vdW-DF2": [4.3, 7.0, 8.8], "r²SCAN+rVV10": [1.6, 4.7, 6.9], "optB88-vdW": [4.0, 6.7, 8.6], "range": [2.7, 2.3, 1.9]}, "unbound_at_this_structure_or_too_weakly_bound_for_a_rate_in": ["RPBE"]}, "in_rev-vdW-DF2": {"bonded": "O to 1 Al (×2); C to 1 Ir (×2)", "bonds_to_the_slab_Å": {"O6–Al(s)": [1.86], "C7–Ir(s)": [2.23], "C9–Ir(s)": [2.16], "O14–Al(s)": [1.98]}, "own_bonds_Å": {"C1–C5": 1.5, "C5–O6": 1.3, "C5–C7": 1.43, "C7–C9": 1.52, "C9–C10": 1.52, "C9–O14": 1.52}, "bader_charge_e": -0.94, "bader_charges_e": {"C1": 0.01, "C5": 0.68, "O6": -1.3, "C7": -0.1, "C9": 0.21, "C10": 0.03, "O14": -1.16}, "work_function_eV": {"clean": 5.22, "with_it": 4.39}, "d_band_centre_of_the_bonded_atoms_when_clean_eV": -1.69, "largest_move_of_a_slab_atom_Å": 0.28, "wavenumbers_cm-1": "86 112 131 154 196 205 241 269 292 304 320 393 445 494 522 587 604 649 702 843 914 932 987 994 1016 1033 1057 1189 1205 1342 1345 1368 1391 1412 1423 1433 1446 2904 2925 2978 2992 3004 3032 3042 3392", "poses_and_their_eV_above_it_on_the_structures_mesh": [["O to 1 Al (×2); C to 1 Ir (×2)", 0.0], ["C to 1 Ir (×3); O to 1 Al (×2)", 0.17], ["C to 1 Ir (×3); O to 2 Al; O to 1 Al", 0.21], ["C to 1 Ir (×3); O to 2 Al and 1 Ir; O to 1 Al", 0.26], ["C to 1 Ir (×2); O to 1 Al", 0.26]], "structure_Å": "C1 0.00 0.00 3.14; H2 -0.05 -0.39 4.17; H3 -0.26 1.07 3.15; H4 1.04 -0.14 2.79; C5 -0.95 -0.81 2.30; O6 -0.59 -2.03 2.04; C7 -2.25 -0.32 1.99; H8 -2.50 0.60 2.54; C9 -3.43 -1.26 1.88; C10 -3.62 -2.21 3.05; H11 -2.78 -2.91 3.09; H12 -3.65 -1.63 4.00; H13 -4.54 -2.79 2.95; O14 -4.54 -0.22 1.95; H15 -5.42 -0.66 2.01; Al(s) -0.82 -2.39 0.22; Ir(s) -1.78 0.21 -0.12; Ir(s) -3.42 -2.16 -0.09; Al(s) -4.46 0.33 0.05"}, "run_times": ["a search for a fragment's poses with the learned potential PET-MAD (79 atoms): 548 s on 16 vCPUs (Intel Xeon).", "relaxations with a learned potential, and not DFT (79 atoms): 28 s on one shared H100.", "rev-vdW-DF2 relaxation of a slab, 6 runs (64 to 79 atoms): 18 to 186 s each on 16 vCPUs (AMD EPYC, Intel Xeon).", "rev-vdW-DF2 single point on a slab, with a search for lower electronic states, 3 runs (64 to 79 atoms): 13 to 180 s each on 16 vCPUs (AMD EPYC).", "r²SCAN+rVV10 single point on a slab, with a search for lower electronic states, 2 runs (64 to 79 atoms): 79 to 334 s each on 16 vCPUs (AMD EPYC, Intel Xeon).", "optB88-vdW single point on a slab, with a search for lower electronic states, 2 runs (64 to 79 atoms): 30 to 45 s each on 16 vCPUs (AMD EPYC).", "RPBE single point on a slab, with a search for lower electronic states, 2 runs (64 to 79 atoms): 19 to 26 s each on 16 vCPUs (AMD EPYC).", "rev-vdW-DF2 force constants of an adsorbate by finite differences in the DFT code, 3 runs (79 atoms): 307 to 439 s each on 16 vCPUs (AMD EPYC, Intel Xeon)."]}